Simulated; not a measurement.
{"formula": "BaSnTe2", "space_group": "P2_1/c", "property": "relaxed structure and formation energy", "method": {"name": "r²SCAN+rVV10", "program": "dft"}, "notes": ["A learned potential took the relaxation's first steps, and DFT finished it. No distortion of lower symmetry was looked for, except any that an order of spins or orbitals brings, so the crystal may be unstable against one.", "The values with spin–orbit coupling rest on a further run, with no atom moved. All the others leave it out.", "The hull is built from a list of measured and predicted phases of these elements, in the same method. Most of those were relaxed by a learned potential and then loosely by DFT, which in a few left the potential's cell as it was.", "A label such as Te1 counts that element's sites, in the structure's order.", "The formation energy is relative to bcc Ba, grey Sn and trigonal Te.", "The gap in r²SCAN+rVV10 is typically 20 to 30% too narrow, by our tests."], "caution": "Some of these results are doubtful; see the notes after them.", "structure": {"cell": {"a": 6.802, "b": 12.942, "c": 6.847, "beta": 98.03}, "sites": [["Ba", "4e", 0.1082, 0.1045, 0.2879], ["Sn", "4e", 0.5773, 0.135, 0.8346], ["Te", "4e", 0.1495, 0.1306, 0.7961], ["Te", "4e", 0.3848, 0.6433, 0.0989]], "relaxed_in": "r²SCAN+rVV10", "before_relaxation": {"source": "a guess, made by putting other elements into another crystal's structure, and relaxing or resizing it with learned potentials", "space_group": "P2_1/c", "cell": {"a": 6.887, "b": 13.838, "c": 6.889, "beta": 92.21}, "sites": [["Ba", "4e", 0.0055, 0.1251, 0.2516], ["Sn", "4e", 0.4832, 0.1419, 0.7464], ["Te", "4e", 0.0543, 0.1253, 0.7526], ["Te", "4e", 0.4947, 0.6457, 0.1865]]}}, "values": {"formation_energy_eV_per_atom": -1.174, "energy_above_hull_meV_per_atom": 24, "cohesive_energy_eV_per_atom": 3.85, "band_gap_eV": 1.61, "gap_is_direct": false, "least_direct_gap_eV": 1.73, "density_g_per_cm3": 5.69, "volume_Å3_per_atom": 37.3, "magnetic_order": "none", "formation_energy_with_spin_orbit_eV_per_atom": -1.166, "band_gap_with_spin_orbit_eV": 1.53, "least_direct_gap_with_spin_orbit_eV": 1.65, "dimensions_of_bonding": 3, "is_polar": false, "nearest_neighbours_Å": {"Sn–Te": 2.89, "Ba–Te": 3.43}, "neighbours": {"Ba": "7 Te (6 at 3.43 to 3.58 and 1 at 4.15 Å) and 1 Sn at 3.92 Å", "Sn": "3 Te (1 at 2.89, 1 at 2.91 and 1 at 3.02 Å) [SnTe₃ trigonal pyramid]", "Te1": "1 Sn at 2.89 Å and 4 Ba at 3.43 to 3.52 Å", "Te2": "2 Sn at 2.91 and 3.02 Å (100° apart) and 3 Ba (1 at 3.46, 1 at 3.58 and 1 at 4.15 Å)"}, "lowest_mixture_of_other_formulas": [{"formula": "BaTe", "space_group": "Fm-3m", "share_of_atoms": 0.5, "formation_energy_eV_per_atom": -2.114, "structure_is_from": "the Materials Project"}, {"formula": "SnTe", "space_group": "Fm-3m", "share_of_atoms": 0.5, "formation_energy_eV_per_atom": -0.283, "structure_is_from": "the Materials Project"}], "energy_above_that_mixture_meV_per_atom": 24}, "notes_on_the_results": {"notes": ["The crystal's relaxation moved far from the starting structure.", "Through its 7 Te, Ba shares a face with 1 Ba, edges with 4 Ba and 2 Sn, and corners with 6 Ba and 6 Sn. Through its 3 Te, Sn shares edges with 2 Ba, and corners with 6 Ba and 2 Sn (Sn–Te–Sn 100°).", "No moments survive from a start with parallel spins.", "The band gap is indirect, from a point near k = (0.21, 0.09, 0.39) to a point near k = (0.49, 0, −0.45). At their nearest, the two edges' k-points lie 0.30 Å⁻¹ apart. The least direct gap lies at a point near k = (0.25, 0.01, 0.41). Here k is in the reciprocal axes of the conventional cell."], "on_the_method": {"known_error": "On compounds with a large volume per atom in our tests, it missed measured formation enthalpies by 0.06 eV per atom and volumes by 1.7% on average. Its competing phases and elements may have used any of our builds. Put on one zero, their energies agreed within 0.13 meV per atom in nine of ten, but about one magnetic run in fifty ended in another state."}}, "run_times": {"relaxation_and_ground_state": ["The learned potential PET-MAD, first guess at the structure, which DFT may not use (16 atoms): 20 s on 4 vCPUs (Intel Xeon).", "r²SCAN+rVV10 single point (16 atoms, 16 k-points, spin-polarised): 14 s on 16 vCPUs (AMD EPYC).", "r²SCAN+rVV10 relaxation (16 atoms, 16 k-points, 12 steps): 32 s on 16 vCPUs (AMD EPYC).", "r²SCAN+rVV10 relaxation, 2 runs (16 atoms): 10 s (16 k-points, 2 steps) and 25 s (72 k-points, 4 steps) on 16 vCPUs (AMD EPYC).", "r²SCAN+rVV10 single point with band energies, 6 runs (16 atoms, 16 k-points): from 12 s (bands at 15 k-points) to 27 s (bands at 85 k-points) on 16 vCPUs (AMD EPYC), summing to 1.9 min.", "r²SCAN+rVV10 single point (16 atoms, 12 k-points): 14 s on 4 vCPUs (AMD EPYC).", "r²SCAN+rVV10+SOC single point with band energies (16 atoms, 12 k-points, bands at 16 k-points): 27 s on 16 vCPUs (AMD EPYC).", "Together these used 62 vCPU-minutes."]}}